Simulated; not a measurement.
{"formula": "YB", "space_group": "R-3m", "property": "electric field gradients and quadrupole couplings", "method": {"name": "r²SCAN+rVV10", "program": "dft", "known_error": "In our tests on 74 crystals, 83 quadrupole couplings of various elements lay typically 10% from the measured ones, and within 25% four times in five, though small ones can be far off."}, "notes": ["The gradients are for atoms at rest. Vzz is the tensor's principal value of largest size. A coupling is the size of eQVzz/h, for the isotope's tabulated quadrupole moment Q (Stone, IAEA, INDC(NDS)-0833, 2021)."], "caution": "Some of these results are doubtful; see the notes after them.", "structure": {"cell": {"a": 3.34, "c": 21.196}, "sites": [["Y", "6c", 0, 0, 0.0882], ["B", "6c", 0, 0, 0.3327]], "relaxed_in": "r²SCAN+rVV10", "starting_structure": "a calculated one, made by putting other elements into a structure from the Materials Project or the Crystallography Open Database and relaxing it with the learned potential PET-OMat"}, "values": {"sites": {"Y": {"Vzz_1e21_V_per_m2": -4.78, "asymmetry": 0.0}, "B": {"Vzz_1e21_V_per_m2": 0.03}}}, "ground_state": {"method": "r²SCAN+rVV10", "program": "dft", "energy_above_hull_meV_per_atom": 60, "magnetic_order": "none"}, "notes_on_the_results": {"notes": ["By Löwdin's projections, B's p orbital along the axis of Vzz holds 0.90 electrons, and the two across it 0.83 each on average. These counts move charge from anions to cations, so they compare only between sites with like neighbours, and to about 0.03 electron. In our tests an imbalance of under 0.2 electron followed the gradient poorly.", "At Y, a coarser mesh of k-points may change the gradient by up to a quarter, or by 0.04 × 10²¹ V/m² where it is small.", "At B the asymmetry comes out as 0.00, with Vzz along c, and 11B's coupling and highest NQR line as 0.027 and 0.014 MHz. Only Vzz is given as a value, and it shows only that the gradient is near zero, since in a metal so small a one may be mostly the k-mesh's noise.", "The remaining notes are on the crystal's structure and ground state.", "Another structure of this formula, one from Alexandria in space group Cmcm, lies 31 meV per atom below the crystal."]}, "run_times": {"this_property": ["r²SCAN+rVV10 single point with electric field gradients, 2 runs (4 atoms): 6 s (6,250 k-points) and 11 s (17,150 k-points) on 16 vCPUs (AMD EPYC).", "r²SCAN+rVV10 single point (4 atoms, 3,200 k-points): 14 s on 4 vCPUs (AMD EPYC).", "Together these used 5.5 vCPU-minutes."]}}